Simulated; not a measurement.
{"material": "amorphous Ge₅₀Se₂₄Te₁₇S₉", "nominal_atomic_percent": {"Ge": 50.0, "S": 9.0, "Se": 24.0, "Te": 17.0}, "how_its_cells_were_made": "A learned potential (a NEP) cooled 6 melts of about 100 atoms (starting temperature 1200 K) at 0.7 K/ps, under 0.3 GPa, and another, PET-MAD, annealed them. VASP, in r²SCAN+rVV10 without spin, then relaxed each glass's atoms and volume at 0 K. The melts were cooled under a load, which was chosen to bring six trial glasses near their measured densities. So fast a quench leaves more disorder than a real glass has, and the composition may really crystallise or unmix.", "cell": "Number 1 of 6. One cell's values scatter about the glass's.", "atoms_in_the_cell": {"Ge": 50, "S": 9, "Se": 24, "Te": 17}, "structure": {"method": "A learned potential's quench, last relaxed in r²SCAN+rVV10 by our DFT code.", "cubic_cell_side_angstrom": 13.833, "positions_angstrom": {"Ge": [[0.47, 3.25, 8.49], [11.48, 8.97, 1.07], [3.68, 2.99, 5.75], [3.85, 12.83, 3.33], [12.51, 3.98, 1.95], [0.21, 5.2, 3.66], [5.64, 4.27, 0.32], [1.23, 9.53, 7.52], [8.05, 0.85, 7.43], [11.27, 11.85, 6.79], [6.77, 10.9, 0.45], [0.93, 11.83, 6.18], [1.07, 6.31, 6.11], [9.08, 4.26, 11.88], [11.22, 6.97, 6.4], [3.03, 8.85, 11.73], [3.55, 4.73, 10.51], [8.24, 13.3, 5.27], [5.62, 3.34, 9.51], [5.14, 5.29, 5.76], [1.26, 6.06, 0.09], [0.39, 8.74, 4.52], [4.09, 0.3, 9.03], [13.51, 0.02, 10.27], [8.88, 2.49, 3.76], [5.7, 7.11, 9.44], [6.13, 1.73, 0.59], [0.52, 2.44, 12.64], [8.52, 10.7, 12.53], [13.12, 11.36, 10.28], [6.72, 6.32, 1.45], [13.24, 0.61, 4.55], [8.23, 7.78, 4.28], [5.69, 8.94, 1.72], [3.63, 9.25, 6.93], [1.95, 1.97, 2.66], [3.55, 5.14, 13.02], [11.12, 13.81, 13.42], [10.24, 7.36, 2.78], [6.47, 12.87, 3.53], [7.1, 7.26, 11.63], [11.77, 11.42, 4.13], [10.06, 3.59, 1.87], [0.18, 9.36, 0.24], [11.23, 7.95, 11.22], [5.41, 10.79, 10.32], [2.72, 10.82, 13.47], [1.06, 12.76, 13.74], [6.81, 0.48, 11.31], [11.23, 2.47, 6.88]], "S": [[1.78, 0.94, 4.68], [6.71, 4.69, 12.11], [4.65, 1.64, 10.94], [5.07, 2.03, 7.53], [2.04, 4.26, 7.15], [3.45, 6.83, 9.56], [7.58, 9.84, 10.68], [12.72, 2.76, 5.29], [9.93, 8.87, 13.08]], "Se": [[6.38, 12.88, 9.21], [11.82, 9.0, 4.9], [9.2, 5.73, 1.09], [9.01, 11.23, 6.2], [12.17, 1.6, 11.56], [10.62, 0.36, 7.87], [7.73, 12.8, 1.5], [6.95, 5.65, 3.94], [8.87, 7.62, 6.53], [4.31, 7.42, 13.27], [2.54, 4.23, 2.85], [0.41, 7.42, 8.22], [6.43, 5.44, 7.81], [11.11, 5.66, 4.23], [10.03, 0.4, 3.88], [0.45, 11.14, 3.76], [10.72, 11.08, 1.95], [12.05, 4.05, 8.5], [0.63, 7.35, 2.4], [0.68, 7.85, 12.19], [1.69, 0.1, 11.59], [1.06, 4.15, 10.62], [0.53, 0.89, 8.15], [12.93, 11.38, 12.69]], "Te": [[6.3, 1.96, 3.35], [8.36, 2.51, 9.91], [11.32, 9.89, 9.16], [9.62, 12.78, 11.41], [3.64, 11.74, 6.06], [12.76, 4.85, 13.27], [6.6, 9.78, 4.1], [3.45, 10.38, 2.17], [1.78, 10.99, 9.69], [9.13, 1.99, 0.04], [6.03, 9.2, 7.88], [3.5, 0.71, 0.98], [13.29, 1.41, 1.8], [3.51, 7.32, 5.13], [8.82, 3.37, 6.27], [5.0, 12.15, 12.79], [9.26, 6.58, 9.99]]}}, "density": {"method": "The volume that VASP's r²SCAN+rVV10 gave after the learned potential's quench.", "known_error": "It was about 4% under the measured density in 32 chalcogenide glasses and films.", "g_per_cm3": 5.01}, "thermal_conductivity": {"method": "Calculated by the harmonic theory of Allen and Feldman, in r²SCAN+rVV10 without spin, by our plane-wave PAW DFT code. That relaxed the cell's atoms again at its volume, to 0.003 eV/Å, and found its force constants by perturbation theory, at 300 eV and Γ. They were interpolated to 4×4×4 wavevectors. The long-ranged forces of the Born charges are left out in this cell, where the filled and empty levels at that k-point, which may be a defect's, lie within 0.5 eV, and the levels there are smeared by 0.05 eV. A mode's diffusivity sums its couplings to the others by the heat flux, and we gave that sum's delta function a Gaussian's standard deviation of 0.4 meV, which is four spacings of the lower half of the modes. The modes have Bose–Einstein statistics, and the structure is frozen at every temperature. Anharmonicity, the long free paths of sound waves, any electrons' heat and a film's interfaces are left out.", "known_error": "It usually reads low, and it failed its check on changes. For about 35 chalcogenide glasses and films at room temperature, it gave a median of about 0.75 of the measured value, and 0.6 to 1.15 for eight in ten. Most bulk selenides read about 0.7, as did Ge₂Sb₂Te₅, the best-measured film, while one laboratory's films and two Te-rich glasses mostly read high. It followed the changes among bulk Ge–Ga–Se glasses, but among like tellurides it did worse than assuming none. Other temperatures are unchecked, and many such glasses soften or crystallise below 600 K.", "at_300_k_w_per_m_k": 0.21, "along_x_y_and_z_at_300_k_w_per_m_k": [0.209, 0.226, 0.195], "by_temperature_w_per_m_k": {"100 K": 0.188, "150 K": 0.201, "200 K": 0.206, "250 K": 0.209, "300 K": 0.21, "400 K": 0.212, "500 K": 0.212, "600 K": 0.213}}, "run_times": ["r²SCAN+rVV10 relaxation, perturbation theory and Allen–Feldman sums in our DFT code (100 atoms): 846 s on 16 vCPUs (AMD EPYC)."]}